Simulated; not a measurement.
{"formula": "LiV2(PO4)3", "space_group": "P2_1/c", "property": "orbital make-up of the electronic states", "method": {"name": "r²SCAN+U (U = 1 eV on V), with Löwdin's projections of the states", "program": "our DFT code", "known_error": "In our tests on eleven compounds of Cr to Ni, VASP's U, which acts on other orbitals than our DFT code's, gave the d states 1 to 9 points more of the valence edge, in one made the lowest empty state another band's, and moved the d states' centre up by up to 0.4 eV and the anion's p down by up to 0.6 in the five where those were compared, while another choice of orbitals often changes a share by 10 to 60% of itself."}, "notes": ["Our DFT code projects the states on free atoms' orbitals, made orthogonal by Löwdin's method, and our own script averages over energy, so counts and shares are approximate.", "A shell's centre is the mean energy of the middle 80% of its filled states, over all its element's atoms, and its marks are the means around their 10% and 90% points. Its count includes its share of the bonds, so a formally empty shell has one too.", "What a shell has below the lowest energy that is counted, as in the 2s bands of N, O and F, is left out, so its count can be short.", "Energies are from the valence-band top, and states are counted down to −12 eV. A shell may have gaps between its marks, so its centre is a mean and needn't be a level. Weight in a distant band can pull a mark far out, and the centre too.", "The U lowers the filled states of the shell that it acts on and raises the empty ones, so these figures depend on its size.", "The shares of the highest filled and the lowest empty state are means over any states that are degenerate with them. Those within 0.3 eV can differ, since a flatter band nearby can outweigh that state.", "The rest of the states lies in shells that aren't named, such as most elements' outer s, or in no orbital, as between the atoms. Most metals' empty p shells aren't projected on, so their neighbours' counts and shares take in part of that weight.", "The remaining notes are on the crystal's structure and ground state.", "A real form can lie above another if it is made at high pressure or temperature. DFT can also misrank two forms, as r²SCAN puts rutile above anatase, and hcp Co above bcc.", "r²SCAN+U can choose the wrong magnetic order, or give one to a crystal that really has none.", "A U can give moments to a compound with one d electron that really has none, as it does the metal SrVO₃, and VO₂, whose ions really pair."], "caution": "The crystal's structure or ground state is in some doubt; see the notes after the results.", "values": {"filled_shells": {"V 3d": {"electrons_per_atom": 2.9, "centre_eV": -3.74, "lower_mark_eV": -7.7, "upper_mark_eV": -0.2}, "P 3p": {"electrons_per_atom": 1.0, "centre_eV": -6.14, "lower_mark_eV": -7.4, "upper_mark_eV": -3.1}, "O 2p": {"electrons_per_atom": 5.0, "centre_eV": -3.9, "lower_mark_eV": -7.5, "upper_mark_eV": -1.5}}, "shares_within_0.3_eV_of_the_valence_band_top_percent": {"V 3d": 61, "O 2p": 35, "P 3p": 1, "the rest": 3}, "shares_within_0.3_eV_of_the_conduction_band_bottom_percent": {"V 3d": 78, "O 2p": 18, "P 3p": 2, "the rest": 3}, "shares_of_the_highest_filled_state_percent": {"V 3d": 59, "O 2p": 38, "P 3p": 1, "the rest": 3}, "shares_of_the_lowest_empty_state_percent": {"V 3d": 81, "O 2p": 13, "P 3p": 3, "the rest": 3}, "other_spins_edge_below_the_valence_band_top_eV": 0.96, "other_spins_edge_above_the_conduction_band_bottom_eV": 0.85, "top_and_bottom_have_opposite_spins": false}, "structure": {"cell": {"a": 8.327, "b": 8.551, "c": 14.331, "beta": 125.25}, "sites": [["Li", "4e", 0.0112, 0.2189, 0.3234], ["V", "4e", 0.1422, 0.5395, 0.3847], ["V", "4e", 0.3723, 0.5326, 0.12], ["P", "4e", 0.0358, 0.1131, 0.642], ["P", "4e", 0.25, 0.6181, 0.6466], ["P", "4e", 0.4601, 0.2473, 0.4915], ["O", "4e", 0.0079, 0.2294, 0.1834], ["O", "4e", 0.0811, 0.5104, 0.2324], ["O", "4e", 0.0935, 0.5754, 0.6681], ["O", "4e", 0.162, 0.5642, 0.9674], ["O", "4e", 0.1756, 0.5771, 0.5253], ["O", "4e", 0.1966, 0.1218, 0.6232], ["O", "4e", 0.2601, 0.1722, 0.933], ["O", "4e", 0.279, 0.7053, 0.1678], ["O", "4e", 0.3753, 0.6285, 0.4349], ["O", "4e", 0.4352, 0.5204, 0.7303], ["O", "4e", 0.4814, 0.189, 0.3985], ["O", "4e", 0.4839, 0.1219, 0.5728]], "relaxed_in": "r²SCAN+U (U = 1 eV on V)", "starting_structure": "a measured one from the Crystallography Open Database"}, "ground_state": {"method": "r²SCAN+U", "program": "our DFT code", "energy_above_hull_meV_per_atom": 7, "magnetic_order": "ferromagnetic"}, "notes_on_the_results": {"notes": ["The remaining notes are on the crystal's structure and ground state.", "Another structure of this formula, one from the Materials Project in space group R-3c, lies 6 meV per atom below the crystal.", "The electrons with a U may settle in several states, and this is the lowest that a search found in this cell."]}, "run_times": {"this_property": ["Our DFT code, r²SCAN+U single point with density of states (72 atoms, 3×3×3 k-mesh, 245-point k-mesh for the density of states, spin-polarised): 6.2 min on 16 vCPUs (AMD EPYC)."]}}